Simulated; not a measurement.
{"formula": "Ba2CaSi4B2O14", "space_group": "I-42m", "property": "electronic permittivity and Born charges", "method": {"name": "HSE06 perturbation theory, with the ions held, on the structure from r²SCAN", "program": "dft", "known_error": "In our tests of HSE06 on 19 crystals without moments, the electronic permittivity was typically 2% from the measured one, and at worst 35% too low."}, "notes": ["The indices and the reflectance, at normal incidence, hold well below the gap and above the vibrations, and the polarisability is by Clausius and Mossotti's relation. A single permittivity is a mean over directions, and the single index and the reflectance follow from the mean electronic permittivity. The principal indices are listed lowest first, and the birefringence is their spread.", "Tensors have x along a and y in the plane of a and b, and a Born tensor is that of the atom at its site's listed position, with a row for each direction of the field. An element's sites are numbered in the structure's order.", "The structure's stability wasn't tested in HSE06.", "The remaining notes are on the crystal's structure and ground state.", "The gap in r²SCAN is typically 20 to 30% too narrow, by our tests."], "structure": {"cell": {"a": 10.947, "c": 10.296}, "sites": [["Ba", "8i", 0.2048, 0.2048, 0.4991], ["Ca", "4e", 0, 0, 0.2553], ["Si", "16j", 0.0146, 0.2987, 0.7636], ["B", "8f", 0.167, 0, 0], ["O", "8i", 0.0937, 0.0937, 0.0664], ["O", "16j", 0.0029, 0.1969, 0.3455], ["O", "16j", 0.0604, 0.2462, 0.9023], ["O", "16j", 0.1107, 0.3765, 0.2116]], "relaxed_in": "r²SCAN", "starting_structure": "a measured one from the Crystallography Open Database"}, "values": {"electronic_permittivity": 2.61, "refractive_index": 1.61, "principal_refractive_indices": [1.61, 1.616, 1.616], "birefringence": 0.007, "reflectance_below_the_gap": 0.055, "electronic_polarisability_Å3_per_formula_unit": 25.7, "electronic_permittivity_tensor": [[2.61, 0, 0], [0, 2.61, 0], [0, 0, 2.59]], "born_charges_e": [{"site": "Ba", "mean": 2.64, "tensor": [[2.66, 0.17, -0.04], [0.17, 2.66, -0.04], [-0.07, -0.07, 2.61]]}, {"site": "Ca", "mean": 2.31, "tensor": [[2.4, 0.07, 0], [0.07, 2.4, 0], [0, 0, 2.12]]}, {"site": "Si", "mean": 3.21, "tensor": [[3.23, 0.01, -0.13], [-0.03, 3.32, -0.17], [0.13, -0.06, 3.07]]}, {"site": "B", "mean": 2.46, "tensor": [[2.5, 0, 0], [0, 2.33, 0.06], [0, -0.33, 2.56]]}, {"site": "O1", "mean": -1.76, "tensor": [[-1.88, 0.56, 0.03], [0.56, -1.88, 0.03], [0.06, 0.06, -1.52]]}, {"site": "O2", "mean": -1.83, "tensor": [[-1.74, 0.02, -0.08], [0.06, -1.85, 0.2], [-0.1, 0.18, -1.91]]}, {"site": "O3", "mean": -1.79, "tensor": [[-1.51, -0.24, -0.08], [-0.19, -1.59, 0.69], [-0.02, 0.65, -2.28]]}, {"site": "O4", "mean": -1.83, "tensor": [[-2.28, -0.89, 0.03], [-0.91, -1.97, -0.18], [-0.05, -0.19, -1.23]]}]}, "ground_state": {"method": "r²SCAN", "program": "dft", "energy_above_hull_meV_per_atom": 0, "magnetic_order": "none"}, "run_times": {"this_property": ["HSE06 single point (46 atoms, 4 k-points): 36 s on 16 vCPUs (AMD EPYC).", "HSE06 DFPT permittivity and Born charges with their ground state (46 atoms, 4 k-points, further k-points of its own for the field's response): 1.7 min on 16 vCPUs (AMD EPYC).", "Together these used 37 vCPU-minutes."]}}